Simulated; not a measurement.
{"formula": "Mn4Ir2GaSi", "space_group": "P-4m2", "property": "optical response and colour of a metal", "method": {"name": "r²SCAN", "program": "dft", "known_error": "In our tests on 21 metals, its reflectance near 633 nm missed the measured one by 4 percentage points in the median, but by 19 to 28 in copper, TiN and AuAl₂, and in an earlier test by 38 in VN."}, "notes": ["The spectrum is that of independent particles, without local fields or spin–orbit coupling. The free electrons' damping isn't calculated, but taken as 0.1 eV. The transitions between bands are smeared by 0.1 eV, and their lifetimes, which would smooth peaks and dips, are left out.", "A reflectance is a flat surface's at normal incidence, and the colour is that of its mirror reflection in daylight. They and ε are means over polarisations. The film is free-standing and has that mean ε, and the sunlight is AM1.5G. The sphere is far smaller than the wavelength, and a value for a range is a mean over photon energy. The dip is the lowest clear local minimum from 390 to 750 nm, and its place is only rough.", "These are the figures of the magnetic order that is given, and can change much with that order. The plasma energy and colour can be far off if the moments are false.", "The lowest plasmon is taken as the first energy at which ε₁ rises through zero with an ε₂ under 2, or under 5 if that zero is sharp. The strongest peak of energy loss can lie far higher. Over 8 eV ε₁ often grazes zero, so the plasmon can be many eV wide, and another zero could have counted. Its energy hasn't been tested against measurement.", "The remaining notes are on the crystal's structure and ground state.", "r²SCAN can give a metal moments that are too large, or that the real one lacks, and can choose the wrong order.", "r²SCAN's large moments on Mn made several metals' volumes over 5% too large in our tests."], "caution": "The crystal's structure or ground state is in some doubt; see the notes after the results.", "structure": {"cell": {"a": 3.839, "c": 7.284}, "sites": [["Mn", "1a", 0, 0, 0], ["Mn", "1c", 0.5, 0.5, 0.5], ["Mn", "2g", 0, 0.5, 0.2529], ["Ir", "2g", 0, 0.5, 0.7399], ["Ga", "1b", 0.5, 0.5, 0], ["Si", "1d", 0, 0, 0.5]], "relaxed_in": "r²SCAN", "starting_structure": "a calculated one from the Open Quantum Materials Database"}, "values": {"unscreened_plasma_energy_of_free_electrons_eV": 3.05, "least_unscreened_plasma_energy_over_polarisations_eV": 2.85, "polarisation_of_plasmon_and_onset": "none, as they are those of the mean ε", "lowest_plasmon_eV": 17.93, "interband_onset_eV": null, "reflectance_percent": {"450 nm": 54, "550 nm": 49, "633 nm": 52, "650 nm": 52}, "permittivity_at_633_nm": {"ε1": 7.8, "ε2": 21}, "dip_in_reflectance": {"wavelength_nm": 560, "reflectance_percent": 49}, "interband_ε2": {"0.5 eV": 20, "0.75 eV": 28, "1 eV": 22, "1.25 eV": 27, "1.5 eV": 28, "2 eV": 20, "3 eV": 20, "5 eV": 10}, "colour_CIELAB": {"L*": 76, "a*": 2, "b*": -4, "C*": 4}, "sunlight_absorbed_by_an_opaque_piece_percent": 47, "daylight_through_a_10_nm_film_percent": 21, "width_of_hyperbolic_range_eV": 0.0, "absorption_of_a_small_sphere_in_water_um2_per_um3": {"400 to 700 nm": 9.9, "700 to 1350 nm": 3.6}, "mean_interband_ε2_from_800_to_2500_nm": 25}, "ground_state": {"method": "r²SCAN", "program": "dft", "energy_above_hull_meV_per_atom": 4, "magnetic_order": "ferrimagnetic"}, "notes_on_the_results": {"notes": ["The free electrons' plasma energy is 3.05 eV (3.1 across c and 2.9 along c). The mean ε₁ first rises through zero at 0.50 eV, but with an ε₂ of 28 that is too damped to count as a plasmon. The lowest zero that is sharp, or has little loss, is the plasmon at 17.93 eV.", "Up to 8 eV, the mean ε₂ of the transitions between bands has local peaks of 28 at 0.8 eV, 29 at 1.4 eV and 26 at 2.6 eV. It is already over 1 at 0.3 eV, the lowest energy that is looked at, so no onset is given. A clear window, in which it stays under 1 just above the plasmon, is looked for only where the plasmon lies under 5 eV.", "At 633 nm, by axis, ε is 13 + 20i across c and −2.5 + 24i along c. Depending on the polarisation, it reflects 49% across c and 58% along c, a contrast of 9 points.", "The absorption of a small sphere of it in water has no strong, clear peak between 0.5 and 5 eV, but rises to 53 μm² per μm³ by 5 eV. The sphere's plasmon needs ε₁ near −3.5 and a small ε₂.", "From 1.81 eV to 2.10 eV, ε₁ is negative for one polarisation and positive for another, and that is the widest of several such stretches. But to count as hyperbolic it has to be larger in size than ε₂ in both, and no such range is 0.05 eV wide. Within that stretch it comes nearest at 1.96 eV, where ε is 13 + 20i across c and −2.5 + 24i along c.", "The remaining notes are on the crystal's structure and ground state.", "The crystal's relaxation moved far from the starting structure."]}, "run_times": {"this_property": ["r²SCAN single point with independent-particle optics (8 atoms, 810 k-points, 405-point k-mesh for the optics, 122 bands, k·p interpolation between the k-points, spin-polarised): 2.8 min on 4 vCPUs (AMD EPYC)."]}}